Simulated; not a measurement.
{"formula": "BaTa2O3(AsO4)2", "space_group": "R-3m", "property": "refractive index and optical absorption", "method": {"name": "r²SCAN by independent particles, moved to HSE06's gap, without excitons, local fields, phonons or spin–orbit coupling", "program": "dft", "known_error": "In our tests on 54 crystals with direct gaps over 1.2 eV, it missed the refractive index measured below the gap by 3% on average, while Abbe numbers were about a quarter too high, and absorption near the edge was often only half the measured."}, "notes": ["The onsets share the error of HSE06's gap. In our tests on 35 oxides of early transition metals to which it gave over 4 eV, HSE06's gap was always wider than the measured one, mostly an edge of absorption, by 1.0 eV on average.", "The remaining notes are on the crystal's structure and ground state.", "In a wide-gap oxide of Ti, V, Nb, Ta, Mo or W, the gap in r²SCAN is typically 0 to 15% below the measured edge of absorption, by our tests."], "caution": "Some of these results are doubtful; see the notes after them.", "structure": {"cell": {"a": 5.456, "c": 28.942}, "sites": [["Ba", "3a", 0, 0, 0], ["Ta", "6c", 0, 0, 0.1305], ["As", "6c", 0, 0, 0.398], ["O", "6c", 0, 0, 0.341], ["O", "9d", 0.5, 0, 0.5], ["O", "18h", 0.1648, 0.8352, 0.0845]], "relaxed_in": "r²SCAN", "starting_structure": "a calculated one, made by putting other elements into a structure from the Materials Project or the Crystallography Open Database and relaxing it with the learned potential PET-OMat"}, "values": {"refractive_index_at_long_wavelengths": 1.84, "electronic_permittivity": 3.39, "refractive_index_at_589_nm": 1.88, "refractive_index_at_589_nm_by_polarisation": {"across c": 1.89, "along c": 1.87}, "birefringence_at_long_wavelengths": 0.012, "birefringence_at_589_nm": 0.02, "abbe_number": 32, "onset_of_direct_absorption_at_1_per_μm_eV": 4.74, "onset_above_band_gap_eV": 0.32, "onset_of_direct_absorption_at_10_per_μm_eV": 5.49, "direct_absorption_at_589_nm_per_μm": 0, "efficiency_of_an_ideal_solar_cell_0.5_μm_thick_by_direct_absorption_percent": 0.0}, "ground_state": {"method": "r²SCAN", "program": "dft", "energy_above_hull_meV_per_atom": 13, "magnetic_order": "none"}, "notes_on_the_results": {"notes": ["Every transition is moved up by 1.10 eV, which makes the least direct gap 4.42 eV, as in HSE06. That is also its band gap.", "The transition across r²SCAN's least direct gap, at Γ, is weak: its Kane energy 2|p|²/m is 0.03 eV, as a mean over polarisations (0.04 across c and 0.00 along c). That is summed over the 2 transitions within about 0.03 eV of the lowest. The first transition at that point whose mean Kane energy is 1 eV or more lies 1.09 eV higher.", "Direct absorption that is under 1 per μm, but can still matter in a thick piece, begins at the least direct gap of 4.42 eV.", "Some polarisation reaches 1 per μm at 4.72 eV, and at 5.07 eV all of them do, a spread of 0.35 eV. By axis, it is first reached at 4.72 eV across c and 5.07 eV along c.", "Up to 11 eV, the mean ε₂, smoothed, has peaks of 3.4 at 5.8 eV and 4.7 at 8.0 eV.", "Spin–orbit coupling, which is left out, narrows the least direct gap by 0.07 eV, and may move the onsets by as much.", "The remaining notes are on the crystal's structure and ground state.", "The crystal lies 13 meV per atom above another structure of this formula, one from our own calculations in space group R-3c."]}, "run_times": {"this_property": ["HSE06 single point with band energies (16 atoms, 25 k-points, bands at 4 k-points): 19 s on 16 vCPUs (AMD EPYC).", "r²SCAN single point with independent-particle optics, 2 runs (16 atoms, 75 k-points): 12 s (1 k-point for the optics, 42 empty bands) and 5.2 min (67 empty bands) on 4 vCPUs (AMD EPYC).", "Together these used 27 vCPU-minutes."]}}